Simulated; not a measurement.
{"formula": "RhSbO4", "space_group": "P2_1/c", "property": "elastic stiffness", "method": {"name": "r²SCAN, from the stresses under strains of about 1% with the atoms relaxed, at 0 K", "program": "dft", "known_error": "In our tests of r²SCAN on semiconductors and insulators without moments, the bulk modulus was typically 6% from the measured one (167 crystals), and the shear modulus 4%, mostly too high (57)."}, "notes": ["The constants are the independent ones, in Voigt's notation, with x along a and y in the plane of a and b.", "The first three moduli are a polycrystal's, as Hill's means of Reuss's and Voigt's bounds, and they give the sound speeds and the Debye temperature. The hydrostatic bulk modulus is a single crystal's, in the limit of zero pressure. The minimum conductivity is Cahill's estimate of what vibrations alone would carry in the same solid fully disordered, at high temperature, and isn't the crystal's.", "An elastically stable crystal can still have unstable vibrations.", "The values leave out spin–orbit coupling."], "caution": "Some of these results are doubtful; see the notes after them.", "values": {"bulk_modulus_GPa": 221, "shear_modulus_GPa": 70.4, "young_modulus_GPa": 191, "poisson_ratio": 0.36, "elastically_stable": true, "elastic_constants_GPa": {"C11": 298, "C12": 210, "C13": 151, "C22": 244, "C23": 172, "C33": 422, "C44": 144, "C55": 116, "C66": 188, "C15": 54.7, "C25": -35.0, "C35": 64.8, "C46": -54.7}, "density_g_per_cm3": 7.14, "hydrostatic_bulk_modulus_GPa": 217, "bulk_modulus_bounds_GPa": [217, 226], "shear_modulus_bounds_GPa": [22.5, 118], "universal_anisotropy_index": 21, "bulk_over_shear_modulus": 3.14, "young_moduli_along_x_y_z_GPa": [34.2, 20.2, 148], "linear_compressibilities_along_x_y_z_per_TPa": [2.39, 0.75, 1.47], "longitudinal_sound_speed_km_per_s": 6.64, "transverse_sound_speed_km_per_s": 3.14, "mean_sound_speed_km_per_s": 3.53, "debye_temperature_K": 470, "minimum_lattice_thermal_conductivity_W_per_m_K": 1.4}, "structure": {"cell": {"a": 5.54, "b": 4.66, "c": 5.605, "beta": 111.96}, "sites": [["Rh", "2a", 0, 0, 0], ["Sb", "2d", 0.5, 0, 0.5], ["O", "4e", 0.1591, 0.1875, 0.3533], ["O", "4e", 0.3518, 0.6943, 0.6587]], "relaxed_in": "r²SCAN", "starting_structure": "a calculated one from the Alexandria database"}, "ground_state": {"method": "r²SCAN", "program": "dft", "energy_above_hull_meV_per_atom": 5, "magnetic_order": "none"}, "notes_on_the_results": {"notes": ["The crystal is so anisotropic that its polycrystal's shear modulus, and what follows from that, is only a rough guide.", "The remaining notes are on the crystal's structure and ground state.", "The crystal lies 5 meV per atom above another structure of this formula, one from the Materials Project in space group I4_1md.", "In our tests on compounds of Rh, Ir, Pd, Pt or Au with oxygen or a halogen, so narrow a gap in r²SCAN was typically 45 to 65% narrower than HSE06's, which may itself be too wide."]}, "run_times": {"this_property": ["r²SCAN relaxation in a fixed cell for the elastic constants, 9 runs (12 atoms, 400 k-points): from 10 s (1 step) to 37 s (5 steps) on 16 vCPUs (AMD EPYC), summing to 3.4 min.", "r²SCAN single point for the elastic constants (12 atoms, 400 k-points): 12 s on 16 vCPUs (Intel Xeon).", "Together these used 58 vCPU-minutes."]}}